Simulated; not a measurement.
{"formula": "NbON", "space_group": "P2_1/c", "property": "point defect", "of": {"defect": "N on O's site"}, "method": {"name": "HSE06 supercell at one k-point, with the atoms held where r²SCAN left them after a search in PBEsol, and corrected for its size", "program": "VASP 6.6.1, with our DFT code for the band gap and the permittivities, and pydefect 0.10.1 for the correction", "known_error": "This sort of defect wasn't checked systematically, but donors' levels deeper than 0.1 eV were 0.3 eV from measured ones on average, and anion vacancies' 0.5 eV."}, "notes": ["Charges from +1 to −1 were calculated, in a supercell of 96 atoms whose images lie 10.4 Å apart. There, at one mean-value k-point, away from Γ, VASP relaxed eight defect structures with PBEsol, and then, with r²SCAN, the best at each charge that the defect held. A relaxation stops, often at its first step in the second functional, once it is predicted to gain under 4 meV more in the first or 8 meV in the second, and that gain is counted. One that runs out of steps may have up to 50 meV left. The size correction (after Kumagai and Oba) uses a static permittivity of 22 to 40 by axis.", "Only the nearest neighbours are listed, so longer bonds may be left out.", "In such a compound of Nb, HSE06's gap may be too wide as well as too narrow, and the levels' depths err with it.", "The remaining notes are on the crystal's structure and ground state.", "The gap in r²SCAN is typically 20 to 30% too narrow, by our tests."], "caution": "Some of these results are doubtful; see the notes after them.", "structure": {"cell": {"a": 4.982, "b": 5.04, "c": 5.197, "beta": 99.72}, "sites": [["Nb", "4e", 0.2074, 0.0483, 0.2804], ["O", "4e", 0.4394, 0.1782, 0.6503], ["N", "4e", 0.0547, 0.7451, 0.5253]], "relaxed_in": "r²SCAN", "starting_structure": "a measured one from the Crystallography Open Database"}, "values": {"host_band_gap_eV": 2.76, "stable_charges": [0, -1], "transition_levels": [{"charges": "0/-1", "above_valence_band_eV": 0.78, "below_conduction_band_eV": 1.98}]}, "ground_state": {"method": "r²SCAN", "program": "our DFT code", "energy_above_hull_meV_per_atom": 0, "magnetic_order": "none"}, "notes_on_the_results": {"notes": ["VASP then ran HSE06 on four of the defect's structures and on the perfect cell, with the atoms held. Those are the states that were stable in r²SCAN or might become so, and the hybrid hasn't tested any other charge. The valence-band top is the perfect cell's highest level, moved by r²SCAN's step from its k-point to the true top, and the gap of 2.8 eV is HSE06's by our DFT code.", "As the Fermi level rises through the gap, the defect's charge goes from 0 to −1. (0/−1) lies 0.78 eV above the valence-band top and 1.98 eV below the conduction-band bottom. No positive state was found to be stable in the gap (though the crossing (+1/0) lies only 0.21 eV inside the valence band).", "Counting from the valence-band top, the study from r²SCAN's energies, in the same gap, has (0/−1) at 0.85 eV.", "At a charge of −1, it has 3 Nb at 1.93 to 2.14 Å, where O had 3 Nb at 1.99 to 2.17 Å. At a charge of 0, with one unpaired electron and 57% of the atoms' spin on one N, it has 3 Nb at 2.02 to 2.20 Å, where O had 3 Nb at 1.99 to 2.17 Å.", "At a charge of +1, HSE06 leaves a force of 0.8 eV/Å, net of any in the perfect cell, on an atom of a localised state that misses being stable by 0.21 eV, so that state might gain up to some tenths of an eV by relaxing."]}, "run_times": {"this_property": ["Our DFT code, r²SCAN single point (12 atoms, 80 k-points): 10 s on 4 vCPUs (Intel Xeon Platinum 8488C).", "Our DFT code, HSE06 single point with band energies (12 atoms, 80 k-points, bands at 5 k-points): 65 s on 16 vCPUs (AMD EPYC).", "Our DFT code, r²SCAN single point with band energies (12 atoms, 160 k-points, bands at 4 k-points): 11 s on 4 vCPUs (AMD EPYC).", "Our DFT code, r²SCAN DFPT Γ-point phonons, permittivity and Born charges with their ground state (12 atoms, 120 k-points, further k-points of its own for the field's response): 26 s on 16 vCPUs (AMD EPYC).", "pydefect, finite-size charge corrections, 16 runs: 2 to 5 s each on 4 vCPUs, summing to 53 s.", "Its runs, timed or not, include those on the perfect crystal, and the semilocal search for the defect's structures."]}}